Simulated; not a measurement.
{"series": "Ions by the loss of Cl from MCl2(SMe2), in the gas", "what_changes": "the central atom, M", "about": "These values are gathered from the members' own records, and the series may have further members that aren't given here. A pair of members is compared in the methods that have both. The methods disagree on it if two put it in opposite orders, each by more than any stated margin, and it's otherwise too close to tell if one is within that margin. Signs are counted likewise. A percentage is null where the mean size is within the margin. Agreement between methods doesn't show that they're right.", "quantities": [{"quantity": "the threshold at 0 K of dissociative attachment, with the electron on what is lost, in eV", "methods_and_checks": ["A threshold is the least energy that an electron has to bring for the parts at rest, with no barrier or resonance calculated, and a negative one means that the step gives out energy. Single points in PySCF, in a triple-zeta basis with diffuse functions (quadruple zeta for CCSD(T)), on ωB97X-D3(BJ) structures, with a shared spin–orbit shift and, unless the value is vertical, zero-point energy. A member may never have been made. Each ion has the lowest form that any start reached. Other isomers weren't searched for, and may lie lower. Thresholds of attachment aren't checked against measurements."], "members": [{"member": "e⁻ + CoCl2(SMe2) → CoCl(SMe2) + Cl⁻", "ωB97M-V": 0.04, "PBE0-D3(BJ)": 0.18, "r²SCAN-D4": 0.06, "B2GP-PLYP-D3(BJ)": -0.24, "CCSD(T)": 0.1}, {"member": "e⁻ + NiCl2(SMe2) → NiCl(SMe2) + Cl⁻", "ωB97M-V": -0.42, "PBE0-D3(BJ)": -0.27, "r²SCAN-D4": -0.13, "B2GP-PLYP-D3(BJ)": -0.92, "CCSD(T)": -0.46}, {"member": "e⁻ + ZnCl2(SMe2) → ZnCl(SMe2) + Cl⁻", "ωB97M-V": 1.02, "PBE0-D3(BJ)": 1.01, "r²SCAN-D4": 0.99, "B2GP-PLYP-D3(BJ)": 1.04, "CCSD(T)": 1.11}, {"member": "e⁻ + SiCl2(SMe2) → SiCl(SMe2) + Cl⁻", "ωB97M-V": 0.8, "PBE0-D3(BJ)": 0.69, "r²SCAN-D4": 0.62, "B2GP-PLYP-D3(BJ)": 0.74, "CCSD(T)": 0.73}, {"member": "e⁻ + GeCl2(SMe2) → GeCl(SMe2) + Cl⁻", "ωB97M-V": 0.47, "PBE0-D3(BJ)": 0.47, "r²SCAN-D4": 0.43, "B2GP-PLYP-D3(BJ)": 0.49, "CCSD(T)": 0.47}, {"member": "e⁻ + SnCl2(SMe2) → SnCl(SMe2) + Cl⁻", "ωB97M-V": 0.47, "PBE0-D3(BJ)": 0.48, "r²SCAN-D4": 0.47, "B2GP-PLYP-D3(BJ)": 0.51, "CCSD(T)": 0.5}], "agreement": {"margin": 0.05, "all methods": {"on_each_member's_sign": {"agree": 5, "disagree": 1}, "on_each_pair's_order": {"agree": 14, "disagree": 0, "too_close_to_tell": 1}}, "PBE0-D3(BJ) against ωB97M-V": {"on_each_member's_sign": {"agree": 5, "disagree": 0, "too_close_to_tell": 1}, "on_each_pair's_order": {"agree": 14, "disagree": 0, "too_close_to_tell": 1}, "mean_difference": 0.03, "mean_absolute_difference_as_percent_of_the_mean_size": 13.0, "mean_absolute_difference_in_changes_between_members_as_percent_of_their_mean_size": 18.6}, "r²SCAN-D4 against ωB97M-V": {"on_each_member's_sign": {"agree": 5, "disagree": 0, "too_close_to_tell": 1}, "on_each_pair's_order": {"agree": 14, "disagree": 0, "too_close_to_tell": 1}, "mean_difference": 0.01, "mean_absolute_difference_as_percent_of_the_mean_size": 17.4, "mean_absolute_difference_in_changes_between_members_as_percent_of_their_mean_size": 27.0}, "B2GP-PLYP-D3(BJ) against ωB97M-V": {"on_each_member's_sign": {"agree": 5, "disagree": 0, "too_close_to_tell": 1}, "on_each_pair's_order": {"agree": 14, "disagree": 0, "too_close_to_tell": 1}, "mean_difference": -0.127, "mean_absolute_difference_as_percent_of_the_mean_size": 28.6, "mean_absolute_difference_in_changes_between_members_as_percent_of_their_mean_size": 38.8}, "CCSD(T) against ωB97M-V": {"on_each_member's_sign": {"agree": 5, "disagree": 0, "too_close_to_tell": 1}, "on_each_pair's_order": {"agree": 14, "disagree": 0, "too_close_to_tell": 1}, "mean_difference": 0.0117, "mean_absolute_difference_as_percent_of_the_mean_size": 9.0, "mean_absolute_difference_in_changes_between_members_as_percent_of_their_mean_size": 11.9}}}, {"quantity": "the threshold at 0 K of dissociative ionisation, in eV", "methods_and_checks": ["A threshold is the least energy that an electron has to bring for the parts at rest, with no barrier or resonance calculated, and a negative one means that the step gives out energy. Single points in PySCF, in a triple-zeta basis with diffuse functions (quadruple zeta for CCSD(T)), on ωB97X-D3(BJ) structures, with a shared spin–orbit shift and, unless the value is vertical, zero-point energy. A member may never have been made. Each ion has the lowest form that any start reached. Other isomers weren't searched for, and may lie lower. The check that follows covers only the members that are marked as within it. On 16 measured thresholds of dissociative ionisation (of halomethanes, three hydrides and three carbonyls), ωB97M-V is off by a mean of 0.25 eV (2.1%), which passes the limit of 3% that was set beforehand, as do its trends."], "members": [{"member": "e⁻ + CoCl2(SMe2) → CoCl(SMe2)⁺ + Cl + 2 e⁻", "ωB97M-V": 10.94, "PBE0-D3(BJ)": 10.83, "r²SCAN-D4": 10.96, "B2GP-PLYP-D3(BJ)": 10.83, "CCSD(T)": 10.96}, {"member": "e⁻ + NiCl2(SMe2) → NiCl(SMe2)⁺ + Cl + 2 e⁻", "note": "In r²SCAN-D4, NiCl(SMe2)⁺ slid away from the electronic state that it started in.", "ωB97M-V": 10.99, "PBE0-D3(BJ)": 10.91, "r²SCAN-D4": 10.98, "B2GP-PLYP-D3(BJ)": 10.92, "CCSD(T)": 11.04}, {"member": "e⁻ + ZnCl2(SMe2) → ZnCl(SMe2)⁺ + Cl + 2 e⁻", "ωB97M-V": 10.56, "PBE0-D3(BJ)": 10.5, "r²SCAN-D4": 10.59, "B2GP-PLYP-D3(BJ)": 10.48, "CCSD(T)": 10.56}, {"member": "e⁻ + SiCl2(SMe2) → SiCl(SMe2)⁺ + Cl + 2 e⁻", "ωB97M-V": 10.44, "PBE0-D3(BJ)": 10.5, "r²SCAN-D4": 10.54, "B2GP-PLYP-D3(BJ)": 10.39, "CCSD(T)": 10.43}, {"member": "e⁻ + GeCl2(SMe2) → GeCl(SMe2)⁺ + Cl + 2 e⁻", "ωB97M-V": 10.3, "PBE0-D3(BJ)": 10.3, "r²SCAN-D4": 10.37, "B2GP-PLYP-D3(BJ)": 10.24, "CCSD(T)": 10.3}, {"member": "e⁻ + SnCl2(SMe2) → SnCl(SMe2)⁺ + Cl + 2 e⁻", "ωB97M-V": 10.23, "PBE0-D3(BJ)": 10.18, "r²SCAN-D4": 10.27, "B2GP-PLYP-D3(BJ)": 10.15, "CCSD(T)": 10.21}], "agreement": {"margin": 0.05, "all methods": {"on_each_member's_sign": {"agree": 6, "disagree": 0}, "on_each_pair's_order": {"agree": 13, "disagree": 0, "too_close_to_tell": 2}}, "PBE0-D3(BJ) against ωB97M-V": {"on_each_member's_sign": {"agree": 6, "disagree": 0}, "on_each_pair's_order": {"agree": 13, "disagree": 0, "too_close_to_tell": 2}, "mean_difference": -0.04, "mean_absolute_difference_as_percent_of_the_mean_size": 0.6, "mean_absolute_difference_in_changes_between_members_as_percent_of_their_mean_size": 18.8}, "r²SCAN-D4 against ωB97M-V": {"on_each_member's_sign": {"agree": 6, "disagree": 0}, "on_each_pair's_order": {"agree": 13, "disagree": 0, "too_close_to_tell": 2}, "mean_difference": 0.0417, "mean_absolute_difference_as_percent_of_the_mean_size": 0.4, "mean_absolute_difference_in_changes_between_members_as_percent_of_their_mean_size": 12.2}, "B2GP-PLYP-D3(BJ) against ωB97M-V": {"on_each_member's_sign": {"agree": 6, "disagree": 0}, "on_each_pair's_order": {"agree": 14, "disagree": 0, "too_close_to_tell": 1}, "mean_difference": -0.075, "mean_absolute_difference_as_percent_of_the_mean_size": 0.7, "mean_absolute_difference_in_changes_between_members_as_percent_of_their_mean_size": 6.3}, "CCSD(T) against ωB97M-V": {"on_each_member's_sign": {"agree": 6, "disagree": 0}, "on_each_pair's_order": {"agree": 14, "disagree": 0, "too_close_to_tell": 1}, "mean_difference": 0.00667, "mean_absolute_difference_as_percent_of_the_mean_size": 0.2, "mean_absolute_difference_in_changes_between_members_as_percent_of_their_mean_size": 7.5}}}, {"quantity": "the threshold at 0 K of dissociative attachment, with the electron on what remains, in eV", "methods_and_checks": ["A threshold is the least energy that an electron has to bring for the parts at rest, with no barrier or resonance calculated, and a negative one means that the step gives out energy. Single points in PySCF, in a triple-zeta basis with diffuse functions (quadruple zeta for CCSD(T)), on ωB97X-D3(BJ) structures, with a shared spin–orbit shift and, unless the value is vertical, zero-point energy. A member may never have been made. Each ion has the lowest form that any start reached. Other isomers weren't searched for, and may lie lower. Thresholds of attachment aren't checked against measurements."], "members": [{"member": "e⁻ + CoCl2(SMe2) → CoCl(SMe2)⁻ (rearranged) + Cl", "note": "CoCl(SMe2)⁻ has 1 stretched or broken C–S bond (3.66 Å) and 1 new Co–C contact at a bonding distance (2.02 Å). So this value isn't comparable with an intact ion's. That form came from a start with a ligand already split, which anions with most other ligands didn't have.", "ωB97M-V": 1.36, "PBE0-D3(BJ)": 1.44, "r²SCAN-D4": 1.36, "CCSD(T)": 1.26}, {"member": "e⁻ + NiCl2(SMe2) → NiCl(SMe2)⁻ (rearranged) + Cl", "note": "NiCl(SMe2)⁻ has 1 stretched or broken C–S bond (3.47 Å) and 1 new Ni–C contact at a bonding distance (1.98 Å). So this value isn't comparable with an intact ion's. That form came from a start with a ligand already split, which anions with most other ligands didn't have. The methods disagree on the form of NiCl(SMe2)⁻: another is lower in B2GP-PLYP-D3(BJ), by up to 0.74 eV. The methods disagree on the spin of NiCl(SMe2)⁻: the singlet is lower in r²SCAN-D4 and B2GP-PLYP-D3(BJ), by up to 0.35 eV. The relaxed NiCl(SMe2)⁻ is taken as the triplet in every method.", "ωB97M-V": 1.34, "PBE0-D3(BJ)": 1.43, "r²SCAN-D4": 1.37, "CCSD(T)": 1.26}, {"member": "e⁻ + ZnCl2(SMe2) → ZnCl(SMe2)⁻ (rearranged) + Cl", "note": "ZnCl(SMe2)⁻ has 1 stretched or broken C–S bond (3.85 Å) and 1 new Zn–C contact at a bonding distance (2.00 Å). So this value isn't comparable with an intact ion's. That form came from a start with a ligand already split, which anions with most other ligands didn't have.", "ωB97M-V": 1.07, "PBE0-D3(BJ)": 1.17, "r²SCAN-D4": 1.11, "B2GP-PLYP-D3(BJ)": 1.05, "CCSD(T)": 1.01}, {"member": "e⁻ + SiCl2(SMe2) → SiCl(SMe2)⁻ (rearranged) + Cl", "note": "SiCl(SMe2)⁻ has 1 stretched or broken C–S bond (3.03 Å) and 1 new Si–C contact at a bonding distance (1.93 Å). So this value isn't comparable with an intact ion's. That form came from a start with a ligand already split, which anions with most other ligands didn't have.", "ωB97M-V": 0.9, "PBE0-D3(BJ)": 0.93, "r²SCAN-D4": 0.88, "B2GP-PLYP-D3(BJ)": 0.83, "CCSD(T)": 0.74}, {"member": "e⁻ + GeCl2(SMe2) → GeCl(SMe2)⁻ (rearranged) + Cl", "note": "GeCl(SMe2)⁻ has 1 stretched or broken C–S bond (3.13 Å) and 1 new Ge–C contact at a bonding distance (2.02 Å). So this value isn't comparable with an intact ion's. That form came from a start with a ligand already split, which anions with most other ligands didn't have.", "ωB97M-V": 1.05, "PBE0-D3(BJ)": 1.12, "r²SCAN-D4": 1.07, "B2GP-PLYP-D3(BJ)": 0.98, "CCSD(T)": 0.89}, {"member": "e⁻ + SnCl2(SMe2) → SnCl(SMe2)⁻ (rearranged) + Cl", "note": "SnCl(SMe2)⁻ has 1 stretched or broken C–S bond (3.48 Å) and 1 new Sn–C contact at a bonding distance (2.20 Å). So this value isn't comparable with an intact ion's. That form came from a start with a ligand already split, which anions with most other ligands didn't have.", "ωB97M-V": 1.21, "PBE0-D3(BJ)": 1.31, "r²SCAN-D4": 1.27, "B2GP-PLYP-D3(BJ)": 1.21, "CCSD(T)": 1.1}]}]}